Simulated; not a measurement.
{"formula": "Mo2Fe3B2", "space_group": "Cmmm", "property": "Bader charges", "method": {"name": "r²SCAN, with Bader's analysis of the density", "program": "our DFT code", "known_error": "In our tests on over 100 crystals, our DFT code's and VASP's mean charges of an element differed by 0.01 e in the median, and by about 0.3 e at most, in perchlorates, where our DFT code's match a calculation with all the electrons."}, "notes": ["A Bader charge is not an oxidation state: in a salt it's usually smaller, and in an alloy it also counts how the atoms share the space.", "Our own script averages the atoms' charges, and gives any maximum of the density on a bond between two like atoms of a non-metal or metalloid to those atoms.", "Electrons between the atoms, as in an electride, count as an atom's unless the density has a maximum there.", "The remaining notes are on the crystal's structure and ground state.", "r²SCAN puts the magnetic metals Cr, Fe and Co too low in energy beside many of their compounds, so one that has been made can seem unstable, most of all where that element is among its competing phases.", "r²SCAN can give a metal moments that are too large, or that the real one lacks, and can choose the wrong order."], "caution": "The crystal's structure or ground state is in some doubt; see the notes after the results.", "values": {"mean_charges_e": {"Mo": 0.69, "Fe": 0.03, "B": -0.74}, "mean_basin_volumes_Å3": {"Mo": 12.9, "Fe": 12.2, "B": 7.7}}, "structure": {"cell": {"a": 3.018, "b": 16.695, "c": 3.08}, "sites": [["Mo", "4i", 0, 0.1755, 0], ["Fe", "2a", 0, 0, 0], ["Fe", "4j", 0, 0.4204, 0.5], ["B", "4j", 0, 0.2801, 0.5]], "relaxed_in": "r²SCAN", "starting_structure": "a calculated one from the Alexandria database"}, "ground_state": {"method": "r²SCAN", "program": "our DFT code", "energy_above_hull_meV_per_atom": 58, "magnetic_order": "ferromagnetic", "kind_of_order_is_decided_in_this_method": false}, "notes_on_the_results": {"notes": ["The remaining notes are on the crystal's structure and ground state.", "The magnetic order is undecided, since the lowest states are too close to rank with confidence."]}, "run_times": {"this_property": ["Our DFT code, r²SCAN single point with Bader charges (7 atoms, 1,404 k-points, spin-polarised): 31 s on 16 vCPUs (AMD EPYC)."]}}